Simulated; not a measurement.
{"formula": "Cs2Bi2SnS6", "space_group": "C2/m", "property": "effective masses", "method": {"name": "r²SCAN+rVV10 without spin–orbit coupling or phonons, as the bare bands' conductivity masses, averaged over each edge's carriers at 300 K", "program": "The DFT code and BoltzTraP2 26.3.1", "known_error": "Without spin–orbit coupling, masses in compounds of Tl, Pb, Bi, Po or At can be far off, and in our tests on two lead chalcogenides were about four times the measured ones or more."}, "notes": ["A carrier's mass is the harmonic mean over directions.", "The distance to the next band is the least at one k-point, among the states within 0.1 eV of the edge.", "Spin–orbit coupling on its heavy atoms can change the masses markedly.", "Coordinates of k are in the reciprocal axes of the conventional cell.", "The remaining notes are on the crystal's structure and ground state.", "Without spin–orbit coupling, the gap in r²SCAN+rVV10 of a compound of Pb, Bi or Po can be far wider than the real one, as it is in PbTe and Bi₂Te₃.", "With spin–orbit coupling a gap in r²SCAN+rVV10 is usually too narrow, so it needn't be nearer the real one than the gap without."], "values": {"electron_mass_mₑ": 0.81, "electron_masses_by_direction_mₑ": {"along b": 0.59, "at 5° from a": 0.61, "at 5° from the normal to the ab plane": 2.7}, "electron_density_of_states_mass_mₑ": 1.4, "effective_density_of_conduction_states_at_300_K_per_cm3": 4.2e+19, "conduction_bottom_at": "near k = (0.33, 1, −0.33)", "distance_to_the_next_conduction_band_eV": 1.18, "hole_mass_mₑ": 0.85, "hole_masses_by_direction_mₑ": {"along b": 0.49, "at 4° from a": 0.74, "at 4° from the normal to the ab plane": 8.0}, "hole_density_of_states_mass_mₑ": 3.2, "effective_density_of_valence_states_at_300_K_per_cm3": 1.5e+20, "valence_top_at": "zone-boundary point k = (0.5, 0.5, 0)", "distance_to_the_next_valence_band_eV": 0.41}, "structure": {"cell": {"a": 6.925, "b": 11.907, "c": 8.588, "beta": 107.04}, "sites": [["Cs", "4g", 0, 0.1744, 0], ["Bi", "4h", 0, 0.3322, 0.5], ["Sn", "2c", 0, 0, 0.5], ["S", "4i", 0.2378, 0, 0.3189], ["S", "8j", 0.2212, 0.1529, 0.6839]], "relaxed_in": "r²SCAN+rVV10", "starting_structure": "a calculated one from the Alexandria database"}, "ground_state": {"method": "r²SCAN+rVV10", "program": "dft", "energy_above_hull_meV_per_atom": 19, "magnetic_order": "none"}, "run_times": {"this_property": ["r²SCAN+rVV10 single point with band energies, 5 runs (11 atoms, 30 k-points): from 10 s (bands at 55 k-points) to 32 s (bands at 320 k-points) on 16 vCPUs, summing to 1.7 min.", "r²SCAN+rVV10 single point with band energies (11 atoms, 30 k-points, bands at 1 k-point): 8 s on 4 vCPUs (Intel Xeon).", "BoltzTraP2, band interpolation and Boltzmann transport (11 atoms, 4 bands, 561 irreducible k-points): 6 s on 4 vCPUs (AMD EPYC).", "Together these used 28 vCPU-minutes."]}}